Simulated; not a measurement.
{"formula": "NiRh2Pd", "space_group": "P4/mmm", "property": "magnetocrystalline anisotropy and orbital moments", "method": {"name": "r²SCAN with spin–orbit coupling, in the projected form, by second variation, summed by tetrahedra", "program": "dft", "known_error": "On 20 ferromagnetic metals in our tests, given their measured structures and orders, it had the measured easy direction for 16 and the anisotropy constant within a factor of two for 10, but another order can reverse its sign. r²SCAN has no unique form for spins that can tilt. On 60 random magnets with small cells, in the DFT code but with smearing, older PAW data and coarser k-meshes, the spin–orbit part in its multicollinear form, which we trust less, differed from the projected form's by a median of 21%, and had the other sign for 6. In the projected form, second variation came within 10% of self-consistent runs for 56 of the 58 of those that had both."}, "notes": ["The anisotropy field is 2K/M, the magnetic hardness is √(K/μ₀M²), and the bound on the energy product is for a coercivity as large as that field.", "The anisotropy is for 0 K, and includes the dipolar energy. We haven't tested the orbital moments against measurements.", "The remaining notes are on the crystal's structure and ground state.", "r²SCAN can give a metal moments that are too large, or that the real one lacks, and can choose the wrong order."], "caution": "The crystal's structure or ground state is in some doubt; see the notes after the results.", "structure": {"cell": {"a": 2.666, "c": 7.589}, "sites": [["Ni", "1a", 0, 0, 0], ["Rh", "2h", 0.5, 0.5, 0.233], ["Pd", "1b", 0, 0, 0.5]], "relaxed_in": "r²SCAN", "starting_structure": "a calculated one from the Alexandria database"}, "values": {"anisotropy_constant_MJ_per_m3": 2.38, "anisotropy_energy_meV_per_magnetic_atom": 0.27, "easy_axis": "c", "direction_is_clear_of_the_k_point_error": true, "anisotropy_field_T": 8.0, "magnetic_hardness_parameter": 2.31, "bound_on_the_energy_product_kJ_per_m3": 111, "spin_magnetisation_T": 0.75, "orbital_moments_μB": {"spins along c": {"Ni": 0.079, "Rh": 0.082, "Pd": 0.04}, "spins along a": {"Ni": 0.063, "Rh": 0.089, "Pd": 0.036}}}, "ground_state": {"method": "r²SCAN", "program": "dft", "energy_above_hull_meV_per_atom": 75, "magnetic_order": "ferromagnetic", "kind_of_order_is_decided_in_this_method": false}, "notes_on_the_results": {"notes": ["Spin–orbit coupling is added to the collinear state by second variation. In r²SCAN the spin moments within atomic spheres are Ni 1.10, Rh 1.02, Pd 0.45 μB. The magnetic atoms are taken to be those of Ni and Rh.", "The easy axis is c. Spins at right angles to it, along a, cost 0.267 meV per magnetic atom more, so K = 2.38 MJ/m³, to within about 0.06 from the k-points and how they are summed.", "In meV per magnetic atom, the energy along a less that along c is made of +0.278 from spin–orbit coupling in second variation with smearing, −0.008 from removing the smearing and −0.002 from the dipolar fields between the atoms (without a sample's shape). Half the change in each element's spin–orbit energy is Ni −0.100, Rh +0.554, Pd −0.174. That splits what two elements cause together equally between them, and would add up to the first part if second order were exact.", "Orbital moments are means over a site's atoms, projected on orthogonalised (Löwdin) atomic orbitals, in second variation, and positive where parallel to the atom's spin.", "The dipolar part is summed over the spin density of the run without spin–orbit coupling. It leaves out each atom's field on itself, taking an atom to be all the points that lie nearest to it.", "In its projected form, r²SCAN sees the spin density only along the direction that is being tested, so a tilt of the spins away from that direction has no exchange field.", "The finest k-mesh has 26,460 points. The directions' energies are summed on it by tetrahedra, which have no smearing but converge more slowly with the k-mesh. The density, the spin and orbital moments and the elements' shares have a Gaussian smearing of 0.1 eV. The PAW data and the cutoff, of 528 eV, are the defaults of the DFT code.", "The remaining notes are on the crystal's structure and ground state.", "The magnetic order is undecided, since the lowest states are too close to rank with confidence.", "The ground state leaves out spin–orbit coupling, which is strong on Rh, and can change or remove the moments, and with them the order and any gap."]}, "run_times": {"this_property": ["r²SCAN single point (4 atoms, 980 k-points, spin-polarised): 14 s on 4 vCPUs (Intel Xeon).", "NumPy and SciPy, dipolar sum over the spin density: 1 s on 4 vCPUs (Intel Xeon).", "r²SCAN single point with force-theorem magnetic anisotropy, continued from the converged state, 2 runs (4 atoms, 980 k-points, spin-polarised): 1.9 min (7,840-point k-mesh for the non-self-consistent bands) and 3.8 min (26,460-point k-mesh for the non-self-consistent bands) on 4 vCPUs (Intel Xeon).", "Together these used 24 vCPU-minutes."]}}